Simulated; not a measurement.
{"material": "amorphous SiO₂/largely crystalline HfO₂ with an oxide layer of 75% Y and 25% Ti", "family": "dipole layers between amorphous silica and largely crystalline hafnia", "design": {"dopant": "Ti", "codopant": "Y", "share": 75}, "added_cations_1e14_per_cm2": {"Ti": 1.81, "Y": 5.44}, "method": "Learned potentials made this structure. NEP89 quenched the two films, and PET-MAD relaxed them, and then, with every mass set to 25 u, melted the middle of the stack at 5000 K, held it at 3200 K for 4.5 ps, cooled it to 1400 K in 9 ps and then to 100 K, and relaxed it. r²SCAN at 500 eV (PAW, Γ point, dipole correction) then relaxed it for up to 12 steps, towards 0.12 eV/Å. Atoms tagged 0 stayed where the potentials put them, and those tagged 2 moved as one body. The undoped stacks' and crystalline oxides' values were calculated beforehand in the DFT code, with the same PAW files. A threshold shift is the vacuum step of a blank, which is the same stack with a layer of HfO₂, less this stack's.", "check_against_measurements": "This method missed its check: for six elements, differences between mean shifts were 0.32 V off, where 0.25 was allowed and predicting no change gives 0.44. That supports a large change's direction, and not its size. The other quantities are unchecked. Measured with Ti alone, in other stacks: about +0.25 V for 1 nm of its oxide (Maeng et al., Applied Physics Letters 96, 082905, 2010). Measured with Y alone, in other stacks: −0.14 V for 0.1 nm of its oxide, and −0.22 V for 0.7 nm (Zheng et al., IEEE Transactions on Electron Devices, 2022).", "limits": "There is no silicon channel, gate metal or fixed charge, and the layer was put at the interface by hand. The potentials have no explicit long-range electrostatics. PET-MAD's energies favour large dipoles more than r²SCAN's do, so it probably exaggerates differences between layers. The slab's free faces can set its gap. The melt's height is fixed by an assumed volume for each oxide, which the added thickness mostly repeats.", "note": "This is one small glass. Its step scatters from glass to glass by 0.6 to 1.2 V, depending on the layer, so only the mean of many is a prediction. A state's shares are as the DFT code divides it among the atoms, and another division would give other shares.", "zero_of_the_shifts": "The blank only adds HfO₂ to HfO₂, which should shift nothing, yet its vacuum step lies 0.26 ± 0.05 V from that of the stack with no layer, for an unknown cause. So the zero of these shifts is unsure by about that much, and those from the blank were mostly more negative than the measured ones. This layer's mean shift is negative from the blank and positive from the stack with no layer, so the calculation doesn't show which way it moves a threshold.", "threshold_shift_of_all_cells_V": {"mean": -0.217, "standard_error": 0.07, "cells": 128, "mean_from_the_stack_with_no_layer": 0.047}, "r2SCAN": {"vacuum_step_hafnia_less_silica_eV": -1.426, "slab_gap_eV": 3.44, "highest_filled_state_shares": {"O": 0.96, "Si": 0.0, "Hf": 0.02, "Y": 0.02, "Ti": 0.0}, "lowest_empty_state_shares": {"O": 0.22, "Si": 0.01, "Hf": 0.01, "Y": 0.02, "Ti": 0.74}, "threshold_shift_V": 0.074, "largest_force_left_eV_per_angstrom": 0.092, "dopants": {"Ti": {"effective_coordination_number": 3.83, "oxygen_bond_angstrom": 1.822, "share_of_its_oxygens_on_Si": 0.29, "share_of_its_oxygens_on_Hf": 0.29}, "Y": {"effective_coordination_number": 5.24, "oxygen_bond_angstrom": 2.264, "share_of_its_oxygens_on_Si": 0.28, "share_of_its_oxygens_on_Hf": 0.64}}, "Si_O_Si_bridges": 43, "oxygens_on_one_Si": 10, "O_O_bonds": 0}, "structure_from_the_learned_potentials": {"cell_angstrom": [10.5, 10.5, 29.0], "elements": "O O O O Si O O Si O Si O Si O O O O O Si Si O O Si Si Si O Si O O O Si O O O Si Si O O O Si O Si O O Si O Si O O Si O O O O O Si O O O O O O Si O Si Si O O O Si O O Si O O Hf O O O O O Hf O Hf Hf O O O Hf Hf O Hf Hf O O Hf Hf O O O O O O O O O Hf O O Hf Hf O O O O O O O Hf O O O Hf Hf Hf O Hf Hf O O O Hf O O O Hf O O O Hf O Hf O Hf O O O Y O O O O O Y O Y Y O Y Ti O O Y O Ti O", "tags": "111010101100111010101010011111110101000001110000000000011001110011110001112212122212112122222111111122121221212212112121112111222212211221112122111111111111111111111", "positions_angstrom": [[3.202, 5.594, 11.699], [7.882, 7.926, 9.985], [0.255, 4.324, 10.355], [5.884, 2.443, 5.52], [0.666, 2.959, 11.118], [0.564, 1.267, 5.435], [7.538, 2.1, 12.492], [8.22, 1.629, 8.32], [8.982, 5.863, 8.948], [4.075, 5.179, 10.396], [4.979, 0.571, 7.286], [3.121, 4.092, 7.703], [8.968, 0.141, 11.073], [0.506, 9.392, 9.693], [4.144, 5.085, 14.049], [8.508, 2.124, 5.281], [7.273, 6.06, 14.796], [9.2, 8.319, 5.898], [1.402, 8.182, 9.052], [8.0, 7.351, 5.292], [5.642, 1.101, 9.768], [5.835, 0.018, 8.539], [8.469, 7.539, 11.483], [1.862, 1.843, 8.798], [3.276, 1.653, 5.652], [4.384, 7.767, 9.094], [8.332, 2.223, 9.824], [3.156, 4.956, 9.073], [3.176, 7.661, 13.507], [3.069, 6.08, 13.267], [9.25, 6.085, 11.48], [0.769, 6.82, 9.691], [7.012, 6.582, 7.569], [10.113, 5.747, 10.088], [3.934, 6.487, 6.19], [2.935, 8.315, 9.595], [9.583, 1.3, 7.517], [5.411, 6.386, 5.496], [4.66, 1.943, 6.47], [0.157, 7.94, 5.248], [6.974, 6.236, 5.967], [9.934, 2.358, 12.025], [3.21, 1.856, 9.683], [8.58, 1.698, 11.329], [1.915, 0.639, 7.706], [9.534, 1.0, 5.914], [1.792, 3.168, 7.835], [2.84, 7.321, 5.331], [8.152, 7.243, 8.529], [7.395, 0.229, 8.132], [2.162, 9.77, 5.445], [4.149, 7.168, 7.632], [7.429, 4.682, 5.649], [3.195, 5.057, 6.415], [1.643, 8.293, 5.828], [4.489, 1.646, 12.078], [4.939, 6.551, 10.043], [9.048, 9.944, 5.647], [7.467, 2.858, 7.562], [7.372, 7.597, 12.64], [4.862, 3.75, 10.592], [7.306, 7.605, 14.304], [4.41, 3.12, 7.559], [1.981, 0.748, 6.061], [4.574, 2.08, 10.546], [0.694, 1.853, 9.897], [5.436, 9.012, 8.968], [1.9, 3.092, 12.072], [7.337, 3.072, 5.954], [9.196, 7.953, 7.501], [1.437, 8.235, 7.425], [10.332, 9.758, 11.12], [0.338, 0.518, 19.774], [0.464, 8.479, 20.091], [2.226, 0.439, 23.324], [0.474, 6.838, 23.748], [2.208, 5.994, 18.2], [2.23, 9.686, 21.739], [7.572, 8.516, 20.143], [5.727, 9.693, 21.736], [9.225, 0.44, 23.322], [5.727, 7.166, 21.937], [9.225, 9.682, 19.602], [5.726, 0.443, 23.32], [9.34, 3.196, 18.134], [7.687, 0.424, 19.338], [5.726, 1.916, 21.93], [5.989, 9.697, 19.613], [7.477, 8.28, 22.22], [7.477, 4.398, 23.693], [5.726, 5.692, 23.325], [0.478, 3.025, 22.222], [3.978, 4.397, 23.696], [0.658, 3.296, 20.072], [5.595, 9.603, 16.434], [0.575, 2.018, 18.423], [4.395, 5.873, 16.822], [7.332, 5.446, 18.957], [4.24, 5.805, 19.615], [2.144, 3.364, 17.825], [0.476, 4.395, 23.693], [9.227, 7.161, 21.927], [7.478, 10.442, 16.406], [7.48, 6.84, 23.747], [9.897, 0.846, 17.262], [7.477, 3.03, 22.219], [2.226, 7.158, 21.934], [9.37, 1.008, 14.529], [3.975, 8.278, 22.224], [8.953, 4.503, 19.587], [7.477, 9.648, 23.695], [0.475, 9.645, 23.69], [3.802, 3.204, 15.741], [2.226, 1.908, 21.932], [5.37, 0.551, 18.152], [3.973, 8.858, 19.973], [3.974, 6.838, 23.752], [5.735, 4.396, 19.548], [9.228, 1.912, 21.932], [5.778, 8.381, 18.097], [3.911, 3.23, 20.045], [2.404, 4.509, 19.616], [3.976, 3.029, 22.221], [9.342, 9.833, 16.02], [7.162, 2.845, 15.468], [2.074, 9.803, 19.612], [2.226, 5.689, 23.325], [5.726, 4.444, 21.738], [3.976, 1.588, 23.748], [3.978, 9.647, 23.697], [3.971, 1.92, 17.313], [7.475, 1.59, 23.745], [9.224, 9.689, 21.737], [4.316, 0.54, 15.791], [3.92, 7.34, 18.141], [9.227, 4.438, 21.736], [0.476, 1.587, 23.751], [9.57, 8.699, 17.765], [0.464, 7.17, 18.123], [2.452, 0.864, 18.315], [9.226, 5.691, 23.319], [7.374, 3.169, 20.137], [0.477, 8.275, 22.219], [2.229, 4.437, 21.74], [1.649, 5.576, 13.986], [9.419, 3.983, 14.275], [7.549, 1.874, 17.654], [0.666, 9.65, 14.901], [9.766, 8.433, 11.862], [2.108, 1.218, 14.288], [10.385, 5.859, 19.421], [6.135, 8.578, 14.793], [5.744, 4.674, 15.663], [0.353, 6.238, 16.345], [2.918, 9.403, 14.721], [2.456, 5.018, 16.158], [2.084, 8.464, 18.149], [3.443, 2.804, 13.472], [8.372, 2.586, 14.146], [5.592, 3.257, 17.804], [3.858, 8.476, 16.372], [9.964, 6.037, 14.408], [8.786, 8.136, 14.831], [0.554, 0.622, 13.763], [0.918, 10.389, 12.133]]}, "structure_after_r2SCAN": {"cell_angstrom": [10.5, 10.5, 29.0], "elements": "O O O O Si O O Si O Si O Si O O O O O Si Si O O Si Si Si O Si O O O Si O O O Si Si O O O Si O Si O O Si O Si O O Si O O O O O Si O O O O O O Si O Si Si O O O Si O O Si O O Hf O O O O O Hf O Hf Hf O O O Hf Hf O Hf Hf O O Hf Hf O O O O O O O O O Hf O O Hf Hf O O O O O O O Hf O O O Hf Hf Hf O Hf Hf O O O Hf O O O Hf O O O Hf O Hf O Hf O O O Y O O O O O Y O Y Y O Y Ti O O Y O Ti O", "tags": "111010101100111010101010011111110101000001110000000000011001110011110001112212122212112122222111111122121221212212112121112111222212211221112122111111111111111111111", "positions_angstrom": [[3.168, 5.632, 11.584], [7.92, 7.978, 9.95], [0.188, 4.298, 10.312], [5.884, 2.443, 5.52], [0.645, 2.96, 11.08], [0.564, 1.267, 5.435], [7.522, 2.065, 12.439], [8.22, 1.629, 8.32], [8.962, 5.857, 8.939], [4.103, 5.177, 10.353], [4.979, 0.571, 7.286], [3.121, 4.092, 7.703], [9.005, 0.116, 11.071], [0.541, 9.376, 9.697], [4.114, 5.2, 13.917], [8.508, 2.124, 5.281], [7.296, 6.137, 14.659], [9.2, 8.319, 5.898], [1.423, 8.163, 9.048], [8.0, 7.351, 5.292], [5.644, 1.098, 9.766], [5.835, 0.018, 8.539], [8.498, 7.577, 11.434], [1.862, 1.843, 8.798], [3.276, 1.653, 5.652], [4.404, 7.755, 9.091], [8.346, 2.215, 9.821], [3.169, 4.957, 9.056], [3.123, 7.757, 13.302], [3.033, 6.171, 13.12], [9.253, 6.11, 11.456], [0.771, 6.798, 9.661], [7.012, 6.582, 7.569], [10.102, 5.747, 10.064], [3.934, 6.487, 6.19], [2.952, 8.277, 9.607], [9.583, 1.3, 7.517], [5.411, 6.386, 5.496], [4.66, 1.943, 6.47], [0.157, 7.94, 5.248], [6.974, 6.236, 5.967], [9.948, 2.315, 12.019], [3.21, 1.855, 9.673], [8.585, 1.66, 11.309], [1.915, 0.639, 7.706], [9.534, 1.0, 5.914], [1.792, 3.168, 7.835], [2.84, 7.321, 5.331], [8.152, 7.243, 8.529], [7.395, 0.229, 8.132], [2.162, 9.77, 5.445], [4.149, 7.168, 7.632], [7.429, 4.682, 5.649], [3.195, 5.057, 6.415], [1.643, 8.293, 5.828], [4.455, 1.6, 12.059], [4.997, 6.529, 10.007], [9.048, 9.944, 5.647], [7.467, 2.858, 7.562], [7.337, 7.656, 12.513], [4.856, 3.736, 10.611], [7.278, 7.677, 14.163], [4.41, 3.12, 7.559], [1.981, 0.748, 6.061], [4.568, 2.063, 10.538], [0.687, 1.833, 9.885], [5.443, 9.01, 8.961], [1.893, 3.143, 11.999], [7.337, 3.072, 5.954], [9.196, 7.953, 7.501], [1.437, 8.235, 7.425], [10.385, 9.75, 11.124], [0.431, 0.587, 19.652], [0.474, 8.526, 19.798], [2.261, 0.464, 23.029], [0.508, 6.863, 23.453], [2.246, 6.09, 17.949], [2.264, 9.711, 21.445], [7.625, 8.574, 19.843], [5.762, 9.718, 21.441], [9.26, 0.465, 23.027], [5.761, 7.191, 21.642], [9.274, 9.823, 19.276], [5.761, 0.468, 23.026], [9.398, 3.242, 17.835], [7.655, 0.5, 19.186], [5.761, 1.941, 21.636], [6.037, 9.73, 19.356], [7.512, 8.305, 21.925], [7.512, 4.422, 23.398], [5.76, 5.717, 23.03], [0.512, 3.05, 21.927], [4.012, 4.422, 23.402], [0.676, 3.311, 19.814], [5.568, 9.736, 16.201], [0.6, 2.045, 18.241], [4.418, 5.968, 16.614], [7.399, 5.503, 18.673], [4.254, 5.866, 19.367], [2.143, 3.433, 17.589], [0.511, 4.42, 23.398], [9.262, 7.186, 21.632], [7.457, 10.528, 16.206], [7.514, 6.865, 23.452], [9.769, 0.695, 17.397], [7.512, 3.055, 21.924], [2.261, 7.183, 21.639], [9.391, 1.155, 14.57], [4.01, 8.303, 21.929], [9.008, 4.541, 19.297], [7.511, 9.673, 23.4], [0.509, 9.67, 23.396], [3.839, 3.317, 15.571], [2.261, 1.934, 21.637], [5.361, 0.644, 17.938], [3.987, 8.88, 19.692], [4.009, 6.863, 23.457], [5.767, 4.501, 19.285], [9.262, 1.936, 21.637], [5.787, 8.464, 17.81], [3.94, 3.281, 19.746], [2.422, 4.592, 19.342], [4.01, 3.054, 21.927], [9.304, 9.853, 15.881], [7.146, 2.925, 15.34], [2.1, 9.848, 19.347], [2.26, 5.714, 23.03], [5.76, 4.469, 21.443], [4.01, 1.614, 23.453], [4.012, 9.672, 23.402], [3.973, 2.02, 17.126], [7.51, 1.615, 23.45], [9.258, 9.714, 21.442], [4.287, 0.666, 15.562], [3.926, 7.454, 17.875], [9.262, 4.463, 21.441], [0.511, 1.612, 23.456], [9.51, 8.64, 17.536], [0.478, 7.219, 17.936], [2.445, 0.918, 18.057], [9.261, 5.716, 23.024], [7.418, 3.216, 19.822], [0.512, 8.3, 21.924], [2.263, 4.462, 21.446], [1.619, 5.665, 13.826], [9.384, 4.076, 14.106], [7.526, 1.949, 17.531], [0.65, 9.781, 14.819], [9.811, 8.428, 11.867], [2.037, 1.41, 14.26], [10.53, 5.819, 19.22], [6.1, 8.649, 14.601], [5.756, 4.764, 15.503], [0.334, 6.289, 16.162], [2.899, 9.527, 14.475], [2.458, 5.112, 15.942], [2.06, 8.546, 17.863], [3.462, 2.882, 13.378], [8.354, 2.658, 14.057], [5.608, 3.359, 17.572], [3.829, 8.594, 16.124], [9.931, 6.118, 14.249], [8.755, 8.231, 14.67], [0.523, 0.775, 13.698], [0.963, 10.414, 12.126]]}, "run_times": ["melt and quench of 2 cells with the learned potential PET-MAD, 64 runs (165 atoms): 2,120 to 9,281 s each on 4 vCPUs (AMD EPYC, Intel Xeon).", "r²SCAN relaxation, 128 runs (165 atoms): 113 to 1,138 s each on 16 vCPUs (AMD EPYC, Intel Xeon).", "HSE06 single point, 4 runs (165 atoms): 720 to 931 s each on 16 vCPUs (Intel Xeon)."]}